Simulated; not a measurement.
{"formula": "YbB4", "space_group": "P4/mbm", "property": "electric field gradients and quadrupole couplings", "method": {"name": "r²SCAN", "program": "dft", "known_error": "In our tests on 74 crystals, none a known magnet or with a U, 83 quadrupole couplings lay typically 10% from the measured ones, but small ones can be far off, and in four salts with nearly degenerate d orbitals Fe's Mössbauer splittings were mostly 1.6 to 3 times too large."}, "notes": ["The gradients are for atoms at rest. Vzz is the tensor's principal value of largest size. A coupling is the size of eQVzz/h, for the isotope's tabulated quadrupole moment Q (Stone, IAEA, INDC(NDS)-0833, 2021). A site's number counts its element's sites in the structure's order.", "Spin–orbit coupling is left out, which can move the gradients at and beside Yb. In our tests it moved some heavy elements' by next to nothing, and Bi's in Bi₂Se₃ by over half.", "The gradients are those of the magnetic state, whose order, uneven filling of the orbitals or slight distortion can give a site a gradient or an asymmetry that the structure's symmetry forbids. Where it makes a site's atoms differ, the largest is given. An NQR line leaves out the hyperfine field of that order, which would split it.", "The remaining notes are on the crystal's structure and ground state.", "r²SCAN binds trivalent Yb too weakly, by about 0.6 eV for each Yb atom beyond its usual error, and divalent YbCl₂ by 0.4, in our tests against measurement. It also puts Yb's filled 4f levels too high, which narrows the gap of a compound of divalent Yb or closes it."], "caution": "The crystal's structure or ground state is in some doubt; see the notes after the results.", "values": {"sites": {"Yb": {"Vzz_1e21_V_per_m2": null}, "B1": {"Vzz_1e21_V_per_m2": -1.2, "asymmetry": 0.01, "Vzz_axis": "along c (towards a neighbouring B)", "isotope": "11B", "quadrupole_coupling_size_MHz": 1.18, "highest_NQR_line_MHz": 0.589}, "B2": {"Vzz_1e21_V_per_m2": 1.78, "asymmetry": 0.01, "Vzz_axis": "along c", "isotope": "11B", "quadrupole_coupling_size_MHz": 1.75, "highest_NQR_line_MHz": 0.873}, "B3": {"Vzz_1e21_V_per_m2": -1.04, "asymmetry": 0.32, "Vzz_axis": "at right angles to c (towards a neighbouring B)", "isotope": "11B", "quadrupole_coupling_size_MHz": 1.02, "highest_NQR_line_MHz": 0.521}}}, "structure": {"cell": {"a": 7.084, "c": 4.006}, "sites": [["Yb", "4g", 0.1847, 0.6847, 0], ["B", "4e", 0, 0, 0.203], ["B", "4h", 0.4134, 0.9134, 0.5], ["B", "8j", 0.0372, 0.1762, 0.5]], "relaxed_in": "r²SCAN", "starting_structure": "a calculated one from the Materials Project"}, "ground_state": {"method": "r²SCAN", "program": "dft", "energy_above_hull_meV_per_atom": 0, "magnetic_order": "antiferromagnetic", "kind_of_order_is_decided_in_this_method": false}, "notes_on_the_results": {"notes": ["In 10²¹ V/m², Vzz comes out as +7.54 (asymmetry 0.53) at Yb. That isn't given as a value, since the f shell may be partly filled, and this calculation can't be relied on for which of its orbitals are filled.", "By Löwdin's projections, B1's p orbital along the axis of Vzz holds 0.90 electrons, and the two across it 0.79 each on average; B2's p orbital along the axis of Vzz holds 0.74 electrons, and the two across it 0.90 each on average; B3's p orbital along the axis of Vzz holds 0.88 electrons, and the two across it 0.78 each on average. These counts move charge from anions to cations, so they compare only between sites with like neighbours, and to about 0.03 electron. In our tests an imbalance of under 0.2 electron followed the gradient poorly.", "The remaining notes are on the crystal's structure and ground state.", "The magnetic order is undecided, since the lowest states are too close to rank with confidence. DFT often gives a metal weak moments that the real one lacks, so this one's may not be real.", "Spin–orbit coupling takes the ground state's density of states at the Fermi level from 0.47 to 0.77 per eV per atom. So large a change may come from a sharp peak, and is then unreliable.", "Spin–orbit coupling takes the ground state's largest spin moment from 0.26 to 0.15 μB."]}, "run_times": {"this_property": ["r²SCAN single point with electric field gradients, 2 runs (40 atoms, spin-polarised): 63 s (128 k-points) and 82 s (250 k-points) on 16 vCPUs (AMD EPYC).", "r²SCAN single point (40 atoms, 216 k-points, spin-polarised): 94 s on 16 vCPUs (AMD EPYC).", "Together these used 64 vCPU-minutes."]}}